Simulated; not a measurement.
{"formula": "RbTlAgCl6", "space_group": "C2", "property": "Bader charges", "method": {"name": "r²SCAN+rVV10, with Bader's analysis of the density", "program": "our DFT code", "known_error": "In our tests on over 100 crystals, our DFT code's and VASP's mean charges of an element differed by 0.01 e in the median, and by about 0.3 e at most, in perchlorates, where our DFT code's match a calculation with all the electrons."}, "notes": ["Sites are numbered by element in the order of the structure's list, and are given only where an element's atoms differ by 0.05 e or more.", "A Bader charge is not an oxidation state: in a salt it's usually smaller, and in an alloy it also counts how the atoms share the space.", "Our own script averages the atoms' charges, and gives any maximum of the density on a bond between two like atoms of a non-metal or metalloid to those atoms.", "The values leave out spin–orbit coupling.", "The remaining notes are on the crystal's structure and ground state.", "Without a U, the gap in r²SCAN+rVV10 of a compound with moments on an open d shell can be several times too narrow.", "r²SCAN+rVV10 can choose the wrong magnetic order, or give one to a crystal that really has none."], "caution": "The crystal's structure or ground state is in some doubt; see the notes after the results.", "values": {"mean_charges_e": {"Rb": 0.89, "Tl": 1.4, "Ag": 0.86, "Cl": -0.53}, "charges_of_unlike_sites_e": {"Cl1": -0.49, "Cl2": -0.56, "Cl3": -0.52}, "mean_basin_volumes_Å3": {"Rb": 28.9, "Tl": 18.0, "Ag": 17.0, "Cl": 33.1}}, "structure": {"cell": {"a": 7.091, "b": 11.096, "c": 7.06, "beta": 95.12}, "sites": [["Rb", "2a", 0, 0, 0], ["Tl", "2b", 0, 0.3389, 0.5], ["Ag", "2b", 0, 0.6866, 0.5], ["Cl", "4c", 0.1228, 0.5247, 0.7138], ["Cl", "4c", 0.1805, 0.2069, 0.7409], ["Cl", "4c", 0.1889, 0.8388, 0.6889]], "relaxed_in": "r²SCAN+rVV10", "starting_structure": "a calculated one from the Alexandria database"}, "ground_state": {"method": "r²SCAN+rVV10", "program": "our DFT code", "energy_above_hull_meV_per_atom": 54, "magnetic_order": "antiferromagnetic", "kind_of_order_is_decided_in_this_method": false}, "notes_on_the_results": {"notes": ["The basins leave out 5% of the cell, where the density is under 0.001 electrons per bohr³.", "The remaining notes are on the crystal's structure and ground state.", "The magnetic order is undecided, since the lowest states are too close to rank with confidence.", "The gap depends on the order: in r²SCAN+rVV10 and on the same k-points, another state, with a net moment of 1.0 μB per formula unit, has a gap that is 0.09 eV narrower."]}, "run_times": {"this_property": ["Our DFT code, r²SCAN+rVV10 single point with Bader charges (18 atoms, 72 k-points, spin-polarised): 3.5 min on 16 vCPUs (Intel Xeon)."]}}